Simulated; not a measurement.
{"formula": "Sr2GeS8O28", "space_group": "P2_1/c", "property": "band gap", "method": {"name": "HSE06, without phonons or spin–orbit coupling, but for the values that name the coupling", "program": "dft"}, "values": {"band_gap_eV": 5.73, "gap_type": "direct", "valence_top_at": "Γ", "conduction_bottom_at": "Γ", "least_direct_gap_eV": 5.73, "band_gap_with_spin_orbit_eV": 5.73}, "structure": {"cell": {"a": 7.005, "b": 13.101, "c": 13.39, "beta": 114.04}, "sites": [["Sr", "4e", 0.3555, 0.1359, 0.6589], ["Ge", "2a", 0, 0, 0], ["S", "4e", 0.1246, 0.7201, 0.5883], ["S", "4e", 0.1853, 0.5284, 0.895], ["S", "4e", 0.2654, 0.0833, 0.2291], ["S", "4e", 0.2801, 0.1505, 0.9397], ["O", "4e", 0.0354, 0.6972, 0.0147], ["O", "4e", 0.0368, 0.0431, 0.6578], ["O", "4e", 0.0439, 0.1865, 0.8614], ["O", "4e", 0.081, 0.0223, 0.1492], ["O", "4e", 0.1419, 0.6258, 0.5276], ["O", "4e", 0.2188, 0.0826, 0.3336], ["O", "4e", 0.2489, 0.1885, 0.1977], ["O", "4e", 0.2457, 0.0604, 0.0013], ["O", "4e", 0.2661, 0.0063, 0.5062], ["O", "4e", 0.3079, 0.6037, 0.8695], ["O", "4e", 0.311, 0.7364, 0.6838], ["O", "4e", 0.3631, 0.1196, 0.8637], ["O", "4e", 0.3821, 0.2313, 0.0139], ["O", "4e", 0.4583, 0.0323, 0.2492]], "relaxed_in": "r²SCAN", "starting_structure": "a calculated one from the Materials Project"}, "ground_state": {"method": "r²SCAN", "program": "dft", "energy_above_hull_meV_per_atom": 0, "band_gap_eV": 4.48, "magnetic_order": "none"}, "notes_on_the_results": {"notes": ["Spin–orbit coupling doesn't change the gap in r²SCAN on this structure, and so is taken not to change HSE06's."], "on_the_method": {"known_error": "In our tests on crystals other than halides to which it gave 4 to 6 eV, HSE06 missed 14 measured band gaps by 0.4 eV on average, nearly always too narrow, and 28 edges of absorption by as much, either way."}}, "run_times": {"this_property": ["HSE06 single point with band energies (78 atoms, 4 k-points, bands at 6 k-points): 90 s on 32 vCPUs (AMD EPYC).", "r²SCAN+SOC single point with band energies (78 atoms, 12 k-points, with a search for the band edges over many further k-points): 1.8 min on 16 vCPUs (AMD EPYC).", "Together these used 76 vCPU-minutes.", "Of these, the runs added for a study of the band edges with spin–orbit coupling (methods run: r²SCAN+SOC) used 28 vCPU-minutes.", "A calculation may also rest on runs that weren't added for it."]}}